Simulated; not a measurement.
{"formula": "Y6As2TeSe3", "space_group": "C2/m", "property": "plasma frequency and Fermi velocity", "method": {"name": "r²SCAN+rVV10", "program": "The DFT code and BoltzTraP2 26.3.1", "known_error": "In our tests on 28 metals, its plasma frequencies missed the measured ones by 13% in the median and were mostly too high, most of all in the magnets Fe and FeSn, at 1.7 and 2.6 times the measured."}, "notes": ["BoltzTraP2 interpolated the bands from 12178 irreducible k-points. The sums over the Fermi surface are at 300 K, without spin–orbit coupling. The plasma frequency is Drude's, unscreened. All electrons are taken to have one mean free path λ, which isn't calculated. Correlations that make electrons heavier are left out."], "values": {"plasma_frequency_eV": 3.46, "rms_fermi_velocity_1e5_m_per_s": 5.71, "resistivity_times_mean_free_path_1e-16_ohm_m2": 24.8, "lowest_plasma_frequency_eV": 2.92, "highest_plasma_frequency_eV": 4.06, "resistivity_times_mean_free_path_along_best_axis_1e-16_ohm_m2": 18.9, "resistivity_times_mean_free_path_along_worst_axis_1e-16_ohm_m2": 32.6}, "structure": {"cell": {"a": 17.964, "b": 4.119, "c": 8.264, "beta": 102.87}, "sites": [["Y", "4i", 0.1706, 0, 0.5772], ["Y", "4i", 0.1747, 0, 0.1011], ["Y", "4i", 0.4937, 0, 0.728], ["As", "4i", 0.3327, 0, 0.6656], ["Te", "2a", 0, 0, 0], ["Se", "2c", 0, 0, 0.5], ["Se", "4i", 0.3379, 0, 0.1659]], "relaxed_in": "r²SCAN+rVV10", "starting_structure": "a calculated one from the Alexandria database"}, "ground_state": {"method": "r²SCAN+rVV10", "program": "dft", "energy_above_hull_meV_per_atom": 26, "magnetic_order": "none"}, "notes_on_the_results": {"notes": ["The plasma frequency is 4.06 eV along b, 3.30 at 12° from [10−1] and 2.92 at 29° from [101], with a root mean square of 3.46. On their own k-mesh, these sums have 0.35 states per eV and atom at the Fermi level.", "The resistivity times λ is 18.9 × 10⁻¹⁶ Ω m² along b, 26.8 at 11° from [10−1] and 32.6 at 31° from [101], with a harmonic mean of 24.8."]}, "run_times": {"this_property": ["r²SCAN+rVV10 single point with band energies, 19 runs (12 atoms, 160 k-points): from 14 s (bands at 82 k-points) to 80 s (bands at 1,739 k-points) on 16 vCPUs, summing to 16 min.", "BoltzTraP2, band interpolation and Boltzmann transport, 4 runs (12 atoms, 5 bands): from 4 s (82 irreducible k-points) to 12 s (1,453 irreducible k-points) on 4 vCPUs (AMD EPYC), summing to 27 s.", "BoltzTraP2, band interpolation and Boltzmann transport, 2 runs (12 atoms, 5 bands): 43 s (4,483 irreducible k-points) and 7.8 min (12,178 irreducible k-points) on 32 vCPUs (AMD EPYC).", "Together these used 8.9 vCPU-hours."]}}